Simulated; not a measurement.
{"series": "Co(tmeda)Cl2* + H* → Co(tmeda)Cl* + HCl* (tmeda is tetramethylethylenediamine, C6H16N2), on the clean faces of conductors", "what_changes": "the face", "about": "These values are gathered from the members' own records, and the series may have further members that aren't given here. A pair of members is compared in the methods that have both. The methods disagree on it if two put it in opposite orders, each by more than any stated margin, and it's otherwise too close to tell if one is within that margin. Signs are counted likewise. A percentage is null where the mean size is within the margin. Agreement between methods doesn't show that they're right.", "quantities": [{"quantity": "the reaction's energy, in eV", "methods_and_checks": ["Plane-wave PAW DFT. rev-vdW-DF2 made the structures and vibrations, from starts that learned potentials proposed, and r²SCAN+rVV10, optB88-vdW and RPBE are single points on those structures. optB88-vdW is close kin to rev-vdW-DF2, so their agreement shows little, and RPBE has no dispersion, so it binds large fragments too weakly. A star marks what is adsorbed. Each fragment is alone in its cell on a clean face, where a film that grows is crowded and rough. Energies are electronic, with no zero-point energy unless they say so. Against 9 binding energies of H, O and small molecules on Ru, Rh and Ir, derived from measurements, the mean absolute error was 0.33 eV (29% of the mean size) in rev-vdW-DF2, 0.49 (43%) in r²SCAN+rVV10, 0.33 (29%) in optB88-vdW and 0.29 (25%) in RPBE. In rev-vdW-DF2, all of them were too strong. RPBE's error is mostly that of NH₃ and two alkanes, which it binds too weakly or not at all. In rev-vdW-DF2, 7 differences between them of over 0.2 eV (0.61 on average) were 25% off, and 100% had the right sign. So rev-vdW-DF2 missed our pass mark (0.2 eV and 25%, with differences under 50% off and 85% right in sign). Trends between faces are barely tested. No measured case had a halogen, a precursor or a large ligand, or was on Mo or a compound. In all 26 whole reactions that were checked against tabulated enthalpies (of metal halides, carbonyls and RuO₄), all four methods put the way from the gaseous precursor to the film too far uphill, by a mean 1.6 to 1.9 eV a molecule (47% to 57% of the mean size). Their spread doesn't show this error, and how it's shared among the steps is unknown."], "members": [{"member": "Co(0001)", "note": "Co(tmeda)Cl2* is 1.76 eV higher in rev-vdW-DF2 in the lowest pose found with no bond past the usual limit. Co(tmeda)Cl* has a pose 0.29 eV lower in rev-vdW-DF2 that counts as broken, though its Co–Cl distance is only 2.90 Å, so its energy depends on where a bond is taken to end.", "rev-vdW-DF2": 1.76, "r²SCAN+rVV10": 2.24, "optB88-vdW": 1.73, "RPBE": 1.55}, {"member": "CoAl(110)", "note": "Co(tmeda)Cl2* has a moment, but r²SCAN+rVV10 would make the whole slab a magnet. So that method ran without spin, and its energy includes rev-vdW-DF2's change with spin, of -0.65 eV. Co(tmeda)Cl2* has a moment in RPBE that differs from rev-vdW-DF2's by over 2 μB, so that energy may include the slab's own magnetism. Co(tmeda)Cl* has a moment, but r²SCAN+rVV10 would make the whole slab a magnet. So that method ran without spin, and its energy includes rev-vdW-DF2's change with spin, of -0.22 eV.", "rev-vdW-DF2": 1.06, "optB88-vdW": 1.02, "RPBE": 0.78}, {"member": "CoSi(100)", "note": "Co(tmeda)Cl2* has a moment, but r²SCAN+rVV10 would make the whole slab a magnet. So that method ran without spin, and its energy includes rev-vdW-DF2's change with spin, of -0.00 eV.", "rev-vdW-DF2": 1.15, "r²SCAN+rVV10": 1.24, "optB88-vdW": 1.19, "RPBE": 0.96}, {"member": "CoSi₂(110)", "rev-vdW-DF2": 0.44, "r²SCAN+rVV10": 0.6, "optB88-vdW": 0.46, "RPBE": 0.07}, {"member": "CoSi₂(111)", "rev-vdW-DF2": 0.5, "r²SCAN+rVV10": 1.27, "optB88-vdW": 0.63, "RPBE": 0.4}]}, {"quantity": "the barrier, as the rise from the reactants to the highest of them, the top and the products, in eV"}]}